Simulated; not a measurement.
{"formula": "MgScGaO4", "space_group": "Imma", "property": "point defect", "of": {"defect": "O vacancy", "site": ["O", "8h", 0, 0.007, 0.2468]}, "method": {"name": "HSE06 supercell at one k-point, with the atoms held where r²SCAN left them after a search in PBEsol, and corrected for its size", "program": "VASP 6.6.1, with our DFT code for the band gap and the permittivities, and pydefect 0.10.1 for the correction", "known_error": "Seven anion vacancies' levels were 0.5 eV from measured ones on average."}, "notes": ["The remaining notes are on the crystal's structure and ground state.", "The gap in r²SCAN is typically 20 to 30% too narrow, by our tests."], "caution": "Some of these results are doubtful; see the notes after them.", "structure": {"cell": {"a": 5.943, "b": 6.068, "c": 8.454}, "sites": [["Mg", "4c", 0.25, 0.25, 0.25], ["Sc", "4a", 0, 0, 0], ["Ga", "4e", 0, 0.25, 0.6293], ["O", "8h", 0, 0.007, 0.2468], ["O", "8i", 0.2435, 0.25, 0.0031]], "relaxed_in": "r²SCAN", "starting_structure": "a calculated one from the Alexandria database"}, "values": {"host_band_gap_eV": 4.78, "stable_charges": [2, 0], "further_charges_may_be_stable": true, "transition_levels": [{"charges": "+2/0", "above_valence_band_eV": 3.03, "below_conduction_band_eV": 1.75}]}, "ground_state": {"method": "r²SCAN", "program": "our DFT code", "energy_above_hull_meV_per_atom": 36, "magnetic_order": "none"}, "notes_on_the_results": {"notes": ["Charges from +2 to 0 were calculated, in a supercell of 84 atoms whose images lie 10.3 Å apart. There, at one mean-value k-point, away from Γ, VASP relaxed seven defect structures with PBEsol, and then, with r²SCAN, the best at each charge that the defect held. A relaxation stops, often at its first step in the second functional, once it is predicted to gain under 4 meV more in the first or 8 meV in the second, and that gain is counted. One that runs out of steps may have up to 50 meV left. The size correction (after Kumagai and Oba) uses a static permittivity of 11.2 to 12.2 by axis. Of two sites it is on the one that is lowest at a charge of +2, by 0.63 eV in PBEsol. Its other charges were started only there, and on another site its levels may differ.", "VASP then ran HSE06 on three of the defect's structures and on the perfect cell, with the atoms held. Those are the states that were stable in r²SCAN or might become so, and the hybrid hasn't tested any other charge. The valence-band top is the perfect cell's highest level, moved by r²SCAN's step from its k-point to the true top, and the gap of 4.8 eV is HSE06's by our DFT code.", "As the Fermi level rises through the gap, the defect's charge goes from +2 to 0. (+2/0) lies 3.03 eV above the valence-band top and 1.75 eV below the conduction-band bottom. It takes more than one electron at once, but there the charge +1 lies 0.02 eV higher, so near that a negative U isn't shown. No negative state was found to be stable in the gap.", "Counting from the valence-band top, the study from r²SCAN's energies, in the same gap, has (+2/+1) at 2.89 eV; (+1/0) at 2.95 eV.", "At a charge of +2, its nearest Ga (at first 1.88 Å away) moves about 0.85 Å outwards, its 2 nearest Mg (at first 2.09 Å away) move about 0.25 Å outwards, and its nearest Sc (at first 2.09 Å away) moves about 0.25 Å outwards. At a charge of 0, its nearest Ga (at first 1.88 Å away) moves about 0.3 Å inwards, its 2 nearest Mg (at first 2.09 Å away) move about 0.1 Å outwards, and its nearest Sc (at first 2.09 Å away) moves about 0.1 Å outwards.", "No run was made at a negative charge, since the search stops where PBEsol shows no level of the defect's own for more electrons, so such a state isn't ruled out.", "HSE06 often makes so wide a gap too narrow, by a few tenths of an eV or, in the widest, by over 2 eV, so levels may lie further from one edge or both than is given, and one just inside the true gap may be missed."]}, "run_times": {"this_property": ["Our DFT code, r²SCAN single point (14 atoms, 4×4×4 k-mesh): 8 s on 4 vCPUs (Intel Xeon).", "Our DFT code, HSE06 single point with band energies (14 atoms, 45 k-points, bands at 2 k-points): 18 s on 16 vCPUs (AMD EPYC).", "Our DFT code, r²SCAN single point with band energies (14 atoms, 5×5×5 k-mesh, bands at 4 k-points): 10 s on 4 vCPUs (Intel Xeon).", "Our DFT code, r²SCAN DFPT Γ-point phonons, permittivity and Born charges with their ground state (14 atoms, 4×4×4 k-mesh, further k-points of its own for the field's response): 21 s on 16 vCPUs (AMD EPYC).", "pydefect, finite-size charge corrections, 9 runs: 1 to 3 s each on 4 vCPUs, summing to 20 s.", "Its runs, timed or not, include those on the perfect crystal, and the semilocal search for the defect's structures."]}}